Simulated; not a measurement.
{"formula": "Cr2MnC2", "space_group": "Cmcm", "property": "orbital make-up of the electronic states", "method": {"name": "r²SCAN, with Löwdin's projections of the states", "program": "our DFT code", "known_error": "In our tests on 61 crystals, our DFT code and VASP agreed within 0.05 eV on a centre and 1 point on a share nine times in ten, but another choice of orbitals often changes a share by 10 to 60% of itself, and typically moves a centre by 0.1 eV, or by 0.3 for an early metal's d and 0.7 for a metal's p."}, "notes": ["Our DFT code projects the states on free atoms' orbitals, made orthogonal by Löwdin's method, and our own script averages over energy, so counts and shares are approximate.", "A shell's centre is the mean energy of the middle 80% of its filled states, over all its element's atoms, and its marks are the means around their 10% and 90% points. Its count includes its share of the bonds, so a formally empty shell has one too.", "Energies are from the Fermi level, and states are counted down to −12 eV, or −17 for Cr 3d and C 2p. A shell may have gaps between its marks, so its centre is a mean and needn't be a level. Weight in a distant band can pull a mark far out, and the centre too.", "Densities of states are of both spins, and are converged to about 5%, except beside narrow peaks and in dips. Those at the Fermi level are averaged over about 0.1 eV, so beside a steep edge they take in its tail.", "The rest of the states lies in shells that aren't named, such as most elements' outer s, or in no orbital, as between the atoms. Most metals' empty p shells aren't projected on, so their neighbours' counts and shares take in part of that weight.", "The remaining notes are on the crystal's structure and ground state.", "r²SCAN puts the magnetic metals Cr, Fe and Co too low in energy beside many of their compounds, so one that has been made can seem unstable, most of all where that element is among its competing phases.", "r²SCAN can give a metal moments that are too large, or that the real one lacks, and can choose the wrong order."], "values": {"filled_shells": {"Cr 3d": {"electrons_per_atom": 5.1, "centre_eV": -2.99, "lower_mark_eV": -7.3, "upper_mark_eV": -0.7}, "Mn 3d": {"electrons_per_atom": 5.5, "centre_eV": -3.14, "lower_mark_eV": -6.0, "upper_mark_eV": -0.8}, "C 2p": {"electrons_per_atom": 3.3, "centre_eV": -5.26, "lower_mark_eV": -7.1, "upper_mark_eV": -2.8}}, "states_at_the_fermi_level_per_eV_per_atom": 0.56, "mean_states_per_eV_per_atom_in_ranges_from_the_fermi_level": {"−1.5 to 0 eV": 0.56, "−0.3 to 0 eV": 0.36, "0 to 0.3 eV": 0.61, "0 to 1.5 eV": 0.86}, "shares_at_the_fermi_level_percent": {"Cr 3d": 58, "Mn 3d": 32, "C 2p": 6, "the rest": 4}, "states_at_the_fermi_level_per_eV_per_atom_of_its_element": {"Cr 3d": 0.81, "Mn 3d": 0.89, "C 2p": 0.087}}, "structure": {"cell": {"a": 2.821, "b": 9.155, "c": 7.039}, "sites": [["Cr", "8f", 0, 0.3599, 0.0718], ["Mn", "4c", 0, 0.1017, 0.25], ["C", "4a", 0, 0, 0], ["C", "4c", 0, 0.7456, 0.25]], "relaxed_in": "r²SCAN", "starting_structure": "a calculated one from the Alexandria database"}, "ground_state": {"method": "r²SCAN", "program": "our DFT code", "energy_above_hull_meV_per_atom": 68, "magnetic_order": "antiferromagnetic"}, "notes_on_the_results": {"notes": ["Within 1.5 eV of the Fermi level the density of states, per eV and atom and averaged over about 0.1 eV, is highest (1.13) at +0.85 eV. Within 1.5 eV of the Fermi level it is lowest (0.30) at −0.20 eV."]}, "run_times": {"this_property": ["Our DFT code, r²SCAN single point with density of states (20 atoms, 260 k-points, 1,610-point k-mesh for the density of states, spin-polarised): 62 s on 16 vCPUs (AMD EPYC)."]}}